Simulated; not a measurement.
{"formula": "C19H17ClO2", "space_group": "P-1", "property": "Bader charges", "method": {"name": "r²SCAN+rVV10, with Bader's analysis of the density", "program": "our DFT code", "known_error": "In our tests on over 100 crystals, our DFT code's and VASP's mean charges of an element differed by 0.01 e in the median, and by about 0.3 e at most, in perchlorates, where our DFT code's match a calculation with all the electrons."}, "notes": ["Sites are numbered by element in the order of the structure's list, and are given only where an element's atoms differ by 0.05 e or more.", "A Bader charge is not an oxidation state: in a salt it's usually smaller, and in an alloy it also counts how the atoms share the space.", "Our own script averages the atoms' charges, and gives any maximum of the density on a bond between two like atoms of a non-metal or metalloid to those atoms.", "The remaining notes are on the crystal's structure and ground state.", "In a crystal of molecules, the gap in r²SCAN+rVV10 was typically 35 to 45% narrower than by G₀W₀ in our tests."], "structure": {"cell": {"a": 6.59, "b": 10.469, "c": 10.794, "alpha": 101.64, "beta": 90.92, "gamma": 91.5}, "sites": [["C", "2i", 0.0119, 0.4984, 0.2244], ["C", "2i", 0.0121, 0.4236, 0.6568], ["C", "2i", 0.0739, 0.81, 0.9269], ["C", "2i", 0.0843, 0.2687, 0.4195], ["C", "2i", 0.1099, 0.6778, 0.9613], ["C", "2i", 0.1405, 0.5885, 0.8343], ["C", "2i", 0.1414, 0.8506, 0.2166], ["C", "2i", 0.1409, 0.9168, 0.3419], ["C", "2i", 0.1937, 0.4341, 0.5941], ["C", "2i", 0.2818, 0.8804, 0.9344], ["C", "2i", 0.2964, 0.9006, 0.4252], ["C", "2i", 0.2992, 0.7686, 0.1721], ["C", "2i", 0.3121, 0.6993, 0.036], ["C", "2i", 0.3235, 0.5978, 0.7711], ["C", "2i", 0.3482, 0.5204, 0.6522], ["C", "2i", 0.436, 0.779, 0.9539], ["C", "2i", 0.4529, 0.8172, 0.3824], ["C", "2i", 0.4544, 0.7525, 0.2567], ["C", "2i", 0.4946, 0.6883, 0.832], ["H", "2i", 0.0183, 0.3554, 0.9892], ["H", "2i", 0.0578, 0.6857, 0.5979], ["H", "2i", 0.0158, 0.8648, 0.1551], ["H", "2i", 0.0168, 0.9805, 0.3735], ["H", "2i", 0.0556, 0.1979, 0.4795], ["H", "2i", 0.1095, 0.6436, 0.3848], ["H", "2i", 0.1529, 0.5074, 0.176], ["H", "2i", 0.1463, 0.2203, 0.3301], ["H", "2i", 0.2797, 0.9597, 0.0178], ["H", "2i", 0.2963, 0.9512, 0.5232], ["H", "2i", 0.3857, 0.606, 0.0327], ["H", "2i", 0.3781, 0.3692, 0.1463], ["H", "2i", 0.4224, 0.3119, 0.7762], ["H", "2i", 0.4281, 0.1745, -0.004], ["H", "2i", 0.4276, 0.1983, 0.5525], ["H", "2i", 0.4466, 0.2551, 0.2349], ["H", "2i", 0.4898, 0.527, 0.6038], ["O", "2i", 0.085, 0.148, 0.1018], ["O", "2i", 0.2339, 0.3639, 0.4777], ["Cl", "2i", 0.3233, 0.9577, 0.8033]], "relaxed_in": "r²SCAN+rVV10", "starting_structure": "a measured one from the Crystallography Open Database"}, "values": {"mean_charges_e": {"C": 0.09, "H": 0.05, "O": -1.19, "Cl": -0.28}, "charges_of_unlike_sites_e": {"C1": -0.03, "C2": -0.02, "C3": 1.07, "C4": 0.44, "C5": -0.01, "C6": -0.05, "C7": -0.04, "C8": -0.04, "C9": 0.51, "C10": 0.06, "C11": -0.05, "C12": -0.03, "C13": 0.03, "C14": -0.03, "C15": -0.03, "C16": 0.04, "C17": -0.05, "C18": -0.05, "C19": 0.02, "H1": 0.05, "H2": 0.05, "H3": 0.05, "H4": 0.04, "H5": 0.03, "H6": 0.08, "H7": 0.03, "H8": 0.07, "H9": 0.13, "H10": 0.05, "H11": 0.01, "H12": 0.02, "H13": 0.05, "H14": 0.06, "H15": 0.07, "H16": 0.05, "H17": 0.09}, "mean_basin_volumes_Å3": {"C": 9.5, "H": 6.5, "O": 16.1, "Cl": 30.4}}, "ground_state": {"method": "r²SCAN+rVV10", "program": "our DFT code", "energy_above_hull_meV_per_atom": 188, "magnetic_order": "none"}, "notes_on_the_results": {"notes": ["The basins leave out 3% of the cell, where the density is under 0.001 electrons per bohr³.", "The remaining notes are on the crystal's structure and ground state.", "Its volume ends 5% smaller than in the measured structure from which it began. The calculation leaves out thermal and zero-point expansion."]}, "run_times": {"this_property": ["Our DFT code, r²SCAN+rVV10 single point with Bader charges (78 atoms, 54 k-points): 97 s on 16 vCPUs (Intel Xeon)."]}}